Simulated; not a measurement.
{"formula": "Ag2IrF6", "space_group": "P4_2/mnm", "property": "band gap and magnetic moments under pressure", "method": {"name": "r²SCAN, from cells of slightly less and more volume with the shape and atoms relaxed, at 0 K", "program": "dft", "known_error": "In our tests of r²SCAN on nine mostly stiff crystals without moments, the gap's dE/d ln V was on average 1.0 eV from the measured one and its dE/dP 7 meV per GPa, though a soft crystal's error per GPa can be many times that, and those tests say nothing of a magnet's slopes."}, "notes": ["The slopes leave out spin–orbit coupling, which can change them.", "The remaining notes are on the crystal's structure and ground state.", "The magnetic orders were compared without spin–orbit coupling, which is strong on Ir, and can change which is lowest.", "r²SCAN can choose the wrong magnetic order, or give one to a crystal that really has none."], "caution": "Some of these results are doubtful; see the notes after them.", "values": {"gap_slope_with_pressure_meV_per_GPa": null, "gap_slope_with_log_volume_eV": null, "least_direct_gap_slope_with_log_volume_eV": null, "log_moment_slope_with_log_volume": null, "hydrostatic_bulk_modulus_GPa": null}, "structure": {"cell": {"a": 5.146, "c": 10.644}, "sites": [["Ag", "4e", 0, 0, 0.3366], ["Ir", "2a", 0, 0, 0], ["F", "4f", 0.2659, 0.2659, 0], ["F", "8j", 0.3227, 0.3227, 0.3611]], "relaxed_in": "r²SCAN", "starting_structure": "a calculated one from the Open Quantum Materials Database"}, "ground_state": {"method": "r²SCAN", "program": "dft", "energy_above_hull_meV_per_atom": 0, "band_gap_eV": 0.3, "band_gap_with_spin_orbit_eV": 0.36, "magnetic_order": "antiferromagnetic", "kind_of_order_is_decided_in_this_method": false}, "notes_on_the_results": {"notes": ["Under pressure the cell's shape doesn't follow smoothly, so the numbers that follow may be far off, and don't count as results. With 1% less and more volume (steps of 0.01 in ln V), and the shape and atoms relaxed, in the same magnetic order, the pressure changes by −0.41 and −1.00 GPa, which is a bulk modulus of 29.5 GPa. Each 1% of volume changes a by 0.48% and c by 0.05%. The r²SCAN gap changes by −67 meV when squeezed and by +39 meV when stretched. Those make no single slope. The squeezed side alone gives a dE/d ln V of 6.70 eV and the stretched side 3.89, and neither counts as a result. The least direct gap changes by +10 meV when squeezed and by −16 meV when stretched. Those make no single slope. The squeezed side alone gives a dE/d ln V of −0.99 eV and the stretched side −1.64, and neither counts as a result. The integral of the spin density's size, which is 0.12 μB per atom, changes by −0.14% when squeezed and by +0.22% when stretched, so d ln m/d ln V is 0.18.", "Its elastic constants didn't settle whether the structure is mechanically stable, and these results are for it with its symmetry kept.", "The remaining notes are on the crystal's structure and ground state.", "The magnetic order is undecided, since the lowest states are too close to rank with confidence.", "The gap depends on the order: in r²SCAN and on the same k-points, another state, with a net moment of 1.0 μB per formula unit, has a gap that is 0.11 eV narrower.", "The ground state's band edges weren't searched for again with spin–orbit coupling, so its gap with that may be too wide.", "Without a U, the gap in r²SCAN of a compound with moments on an open d shell can be several times too narrow."]}, "run_times": {"this_property": ["r²SCAN relaxation in a fixed cell, 8 runs (36 atoms, 72 k-points, spin-polarised): from 38 s (1 step) to 3.0 min (7 steps) on 16 vCPUs (AMD EPYC), summing to 12 min.", "r²SCAN single point with band energies, 3 runs (36 atoms, 72 k-points, spin-polarised): from 39 s (bands at 16 k-points) to 51 s (bands at 15 k-points) on 16 vCPUs (AMD EPYC), summing to 2.3 min.", "Together these used 3.9 vCPU-hours."]}}